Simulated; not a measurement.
{"series": "Conductors on both sides of one sheet of h-BN", "what_changes": "the conductor, and with it the match of the lattices", "about": "These values are gathered from the members' own records, and the series may have further members that aren't given here. A pair of members is compared in the methods that have both. The methods disagree on it if two put it in opposite orders, each by more than any stated margin, and it's otherwise too close to tell if one is within that margin. Signs are counted likewise. A percentage is null where the mean size is within the margin. Agreement between methods doesn't show that they're right.", "quantities": [{"quantity": "the specific resistance at 300 K, in fΩ m²", "methods_and_checks": [{"for": ["Cu(111)", "Al-terminated CuAl2(110)", "Al3Sc(111)", "C54 TiSi2(001)", "Ir(111)", "Mo(110)", "MoSi2(110)", "NiAl(110)", "NiSi(010)", "Rh(111)", "Ru(0001)", "RuAl(110)", "Si-terminated CoSi2(111)", "W(110)"], "about": "Landauer transmission at zero bias between perfect leads, by plane-wave DFT, with every method on one structure. The value is 1/G − (1/G₁ + 1/G₂)/2, where G₁ and G₂ are the ballistic conductances of the two leads alone. This method missed its lab check. On sharp joins of 27 pairs of elemental metals, the main method differed from the resistances measured in cold, mostly sputtered multilayers by a factor of 1.8 on average, with 16 too high, and several off by over threefold. A magnet counted by a quarter of the sum of its two spins' resistances. Without the 4 pairs that mix most in those samples the mean factor was 1.6. Where two pairs' measurements differ by over 75%, it ordered them rightly 83% of the time. Through a layer of h-BN it was many orders of magnitude under the one measurement, whose transferred sheet may not have been in clean contact. We found no usable measurement for a conducting liner, a residue or a compound's join."}, {"for": ["Co(0001)"], "about": "Landauer transmission at zero bias between perfect leads, by plane-wave DFT, with every method on one structure. The value is 1/G − (1/G₁ + 1/G₂)/2, where G₁ and G₂ are the ballistic conductances of the two leads alone. In a magnet each spin's resistance is found alone, and the two are combined in parallel. This method missed its lab check. On sharp joins of 27 pairs of elemental metals, the main method differed from the resistances measured in cold, mostly sputtered multilayers by a factor of 1.8 on average, with 16 too high, and several off by over threefold. A magnet counted by a quarter of the sum of its two spins' resistances. Without the 4 pairs that mix most in those samples the mean factor was 1.6. Where two pairs' measurements differ by over 75%, it ordered them rightly 83% of the time. Through a layer of h-BN it was many orders of magnitude under the one measurement, whose transferred sheet may not have been in clean contact. We found no usable measurement for a conducting liner, a residue or a compound's join."}], "members": [{"member": "Cu(111)", "note": "4:4:4 cells of Cu:BN:Cu, with their closest rows (zigzag in the sheet) 0° apart and strains of up to 0.3%.", "r²SCAN": 11.7, "PBEsol": 9.24, "LAK": 14.3}, {"member": "Al-terminated CuAl2(110)", "note": "1:4:1 cells of CuAl2:BN:CuAl2, with their closest rows (zigzag in the sheet) 28° apart and strains of up to 2.2%. In r²SCAN, PBEsol and LAK: a crystal's potential in the slab strays from its bulk's by over 0.15 eV somewhere, so the slab may be too short. Other forms, in r²SCAN: 34 (0.01 J/m² higher).", "r²SCAN": 33.6, "PBEsol": 32.0, "LAK": 35.0}, {"member": "Al3Sc(111)", "note": "3:16:3 cells of Al3Sc:BN:Al3Sc, with their closest rows (zigzag in the sheet) 30° apart and strains of up to 0.0%. In LAK: the sum over k-points may be over 5% off.", "r²SCAN": 31.8, "PBEsol": 24.2, "LAK": 42.1}, {"member": "C54 TiSi2(001)", "note": "1:4:1 cells of TiSi2:BN:TiSi2, with their closest rows (zigzag in the sheet) 29° apart and strains of up to 2.8%.", "r²SCAN": 7.71, "PBEsol": 6.72, "LAK": 8.53}, {"member": "Co(0001)"}, {"member": "Ir(111)", "note": "13:16:13 cells of Ir:BN:Ir, with their closest rows (zigzag in the sheet) 14° apart and strains of up to 1.2%.", "r²SCAN": 5.99, "PBEsol": 5.09, "LAK": 7.15, "PBEsol+SOC": 5.88}, {"member": "Mo(110)", "note": "7:9:7 cells of Mo:BN:Mo, with their closest rows (zigzag in the sheet) 6° apart and strains of up to 1.3%. The h-BN is buckled or distorted, with its atoms 0.5 Å from its crystal's sites on average, and up to 0.7 Å.", "r²SCAN": 5.2, "PBEsol": 4.31, "LAK": 5.88}, {"member": "MoSi2(110)", "note": "1:3:1 cells of MoSi2:BN:MoSi2, with their closest rows (zigzag in the sheet) 0° apart and strains of up to 2.2%. In r²SCAN, PBEsol and LAK: a crystal has few channels. ", "r²SCAN": 28.0, "PBEsol": 17.6, "LAK": 41.4}, {"member": "NiAl(110)", "note": "9:20:9 cells of NiAl:BN:NiAl, with their closest rows (zigzag in the sheet) 14° apart and strains of up to 1.6%.", "r²SCAN": 32.5, "PBEsol": 30.4, "LAK": 35.4}, {"member": "NiSi(010)", "note": "3:16:3 cells of NiSi:BN:NiSi, with their closest rows (zigzag in the sheet) 10° apart and strains of up to 2.0%. The h-BN is buckled or distorted, with its atoms 0.3 Å from its crystal's sites on average, and up to 0.8 Å. Other forms, in r²SCAN: 50.5 (0.03 J/m² higher).", "r²SCAN": 31.6, "PBEsol": 24.5, "LAK": 37.2}, {"member": "Rh(111)", "note": "13:16:13 cells of Rh:BN:Rh, with their closest rows (zigzag in the sheet) 14° apart and strains of up to 1.8%. The h-BN is buckled or distorted, with its atoms 0.3 Å from its crystal's sites on average, and up to 0.7 Å.", "r²SCAN": 2.08, "PBEsol": 1.74, "LAK": 2.45}, {"member": "Ru(0001)", "note": "13:16:13 cells of Ru:BN:Ru, with their closest rows (zigzag in the sheet) 14° apart and strains of up to 1.4%. The h-BN is buckled or distorted, with its atoms 0.3 Å from its crystal's sites on average, and up to 0.6 Å. Other forms, in r²SCAN: 3.07 (0.01 J/m² higher).", "r²SCAN": 3.08, "PBEsol": 2.69, "LAK": 3.63}, {"member": "RuAl(110)", "note": "5:12:5 cells of RuAl:BN:RuAl, with their closest rows (zigzag in the sheet) 5° apart and strains of up to 1.4%. The h-BN is buckled or distorted, with its atoms 0.5 Å from its crystal's sites on average, and up to 0.8 Å. r²SCAN's resistance is with spin, and with moments of up to 0.5 μB at or near the film. Without spin the same structure has 6.07 fΩ m² (8% less). PBEsol and LDA lost those moments, which may be an artefact of r²SCAN, so the value without spin is the one to compare across methods. In PBEsol and LDA: some or all of the moments that the run started with faded. The largest moment between the leads is 0.5 μB in r²SCAN, 0.0 μB in PBEsol and 0.0 μB in LDA. Other forms, in r²SCAN: 4.7 (0.01 J/m² higher).", "r²SCAN": 6.59, "PBEsol": 5.11, "LDA": 5.09}, {"member": "Si-terminated CoSi2(111)", "note": "4:9:4 cells of CoSi2:BN:CoSi2, with their closest rows (zigzag in the sheet) 0° apart and strains of up to 0.0%.", "r²SCAN": 36.8, "PBEsol": 28.8, "LAK": 38.9}, {"member": "W(110)", "note": "7:9:7 cells of W:BN:W, with their closest rows (zigzag in the sheet) 6° apart and strains of up to 1.6%. The h-BN is buckled or distorted, with its atoms 0.5 Å from its crystal's sites on average, and up to 0.8 Å.", "r²SCAN": 7.45, "PBEsol": 5.88, "LAK": 9.75, "PBEsol+SOC": 6.8}]}, {"quantity": "the work of adhesion (the least, where several interfaces were parted), in J/m²", "methods_and_checks": ["Plane-wave DFT, at 0 K, with the other methods as single points. Works of adhesion missed our lab check, on 12 similar pairs, nearly all with Cu. Clean cells at 0 K differed from the measurements, most of which were made hot, by 99% of their size on average (10 too high)."], "members": [{"member": "Cu(111)", "note": "4:4:4 cells of Cu:BN:Cu, with their closest rows (zigzag in the sheet) 0° apart and strains of up to 0.3%.", "r²SCAN+rVV10": 0.59, "rev-vdW-DF2": 0.46, "vdW-DF-cx": 0.57}, {"member": "Al-terminated CuAl2(110)", "note": "1:4:1 cells of CuAl2:BN:CuAl2, with their closest rows (zigzag in the sheet) 28° apart and strains of up to 2.2%.", "r²SCAN+rVV10": 0.42, "rev-vdW-DF2": 0.38, "vdW-DF-cx": 0.43}, {"member": "Al3Sc(111)", "note": "3:16:3 cells of Al3Sc:BN:Al3Sc, with their closest rows (zigzag in the sheet) 30° apart and strains of up to 0.0%.", "r²SCAN+rVV10": 0.34, "rev-vdW-DF2": 0.34, "vdW-DF-cx": 0.38}, {"member": "C54 TiSi2(001)", "note": "1:4:1 cells of TiSi2:BN:TiSi2, with their closest rows (zigzag in the sheet) 29° apart and strains of up to 2.8%.", "r²SCAN+rVV10": 0.54, "rev-vdW-DF2": 0.56, "vdW-DF-cx": 0.7}, {"member": "Co(0001)"}, {"member": "Ir(111)", "note": "13:16:13 cells of Ir:BN:Ir, with their closest rows (zigzag in the sheet) 14° apart and strains of up to 1.2%.", "r²SCAN+rVV10": 0.63, "rev-vdW-DF2": 0.47, "vdW-DF-cx": 0.57}, {"member": "Mo(110)", "note": "7:9:7 cells of Mo:BN:Mo, with their closest rows (zigzag in the sheet) 6° apart and strains of up to 1.3%. The h-BN is buckled or distorted, with its atoms 0.5 Å from its crystal's sites on average, and up to 0.7 Å.", "r²SCAN+rVV10": 1.35, "rev-vdW-DF2": 1.21, "vdW-DF-cx": 1.38}, {"member": "MoSi2(110)", "note": "1:3:1 cells of MoSi2:BN:MoSi2, with their closest rows (zigzag in the sheet) 0° apart and strains of up to 2.2%.", "r²SCAN+rVV10": 0.8, "rev-vdW-DF2": 0.79, "vdW-DF-cx": 0.94}, {"member": "NiAl(110)", "note": "9:20:9 cells of NiAl:BN:NiAl, with their closest rows (zigzag in the sheet) 14° apart and strains of up to 1.6%.", "r²SCAN+rVV10": 0.38, "rev-vdW-DF2": 0.34, "vdW-DF-cx": 0.39}, {"member": "NiSi(010)", "note": "3:16:3 cells of NiSi:BN:NiSi, with their closest rows (zigzag in the sheet) 10° apart and strains of up to 2.0%. The h-BN is buckled or distorted, with its atoms 0.3 Å from its crystal's sites on average, and up to 0.8 Å.", "r²SCAN+rVV10": 0.55, "rev-vdW-DF2": 0.4, "vdW-DF-cx": 0.51}, {"member": "Rh(111)", "note": "13:16:13 cells of Rh:BN:Rh, with their closest rows (zigzag in the sheet) 14° apart and strains of up to 1.8%. The h-BN is buckled or distorted, with its atoms 0.3 Å from its crystal's sites on average, and up to 0.7 Å.", "r²SCAN+rVV10": 0.85, "rev-vdW-DF2": 0.74, "vdW-DF-cx": 1.0}, {"member": "Ru(0001)", "note": "13:16:13 cells of Ru:BN:Ru, with their closest rows (zigzag in the sheet) 14° apart and strains of up to 1.4%. The h-BN is buckled or distorted, with its atoms 0.3 Å from its crystal's sites on average, and up to 0.6 Å.", "r²SCAN+rVV10": 1.02, "rev-vdW-DF2": 0.89, "vdW-DF-cx": 1.11}, {"member": "RuAl(110)", "note": "5:12:5 cells of RuAl:BN:RuAl, with their closest rows (zigzag in the sheet) 5° apart and strains of up to 1.4%. The h-BN is buckled or distorted, with its atoms 0.5 Å from its crystal's sites on average, and up to 0.8 Å.", "r²SCAN+rVV10": 0.85, "rev-vdW-DF2": 0.78, "vdW-DF-cx": 0.95}, {"member": "Si-terminated CoSi2(111)", "note": "4:9:4 cells of CoSi2:BN:CoSi2, with their closest rows (zigzag in the sheet) 0° apart and strains of up to 0.0%.", "r²SCAN+rVV10": 0.38, "rev-vdW-DF2": 0.34, "vdW-DF-cx": 0.38}, {"member": "W(110)", "note": "7:9:7 cells of W:BN:W, with their closest rows (zigzag in the sheet) 6° apart and strains of up to 1.6%. The h-BN is buckled or distorted, with its atoms 0.5 Å from its crystal's sites on average, and up to 0.8 Å.", "r²SCAN+rVV10": 1.47, "rev-vdW-DF2": 1.28, "vdW-DF-cx": 1.45}]}]}